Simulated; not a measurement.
{"formula": "Ba6Zn5", "space_group": "Immm", "property": "magnetic moments under pressure", "method": {"name": "r²SCAN, from cells of slightly less and more volume with the shape and atoms relaxed, at 0 K", "program": "dft", "known_error": "In our tests of r²SCAN on three strongly magnetic metals, the net moment's fall with pressure was within 12% of the measured one in two of them, but three times too small in YFe₂, and in 29 crystals whose d ln m/d ln V was 1 or more, another meta-GGA found no magnetic order in half, and typically differed by a factor of two in the rest."}, "caution": "The crystal's structure or ground state is in some doubt; see the notes after the results.", "values": {"log_moment_slope_with_log_volume": 1.66, "hydrostatic_bulk_modulus_GPa": 19.3}, "structure": {"cell": {"a": 5.784, "b": 8.158, "c": 17.288}, "sites": [["Ba", "4g", 0, 0.2438, 0], ["Ba", "8l", 0, 0.2534, 0.3318], ["Zn", "2b", 0, 0.5, 0.5], ["Zn", "4i", 0, 0, 0.1664], ["Zn", "4j", 0.5, 0, 0.3294]], "relaxed_in": "r²SCAN", "starting_structure": "a guess, made by putting other elements into a known structure and scaling its cell"}, "ground_state": {"method": "r²SCAN", "program": "dft", "energy_above_hull_meV_per_atom": 41, "magnetic_order": "ferromagnetic", "kind_of_order_is_decided_in_this_method": false}, "notes_on_the_results": {"notes": ["With 2% less and more volume (steps of 0.02 in ln V), and the shape and atoms relaxed, in the same magnetic order, the pressure changes by +0.40 and −0.37 GPa, which is a bulk modulus of 19.3 GPa. Each 1% of volume changes a by 0.33%, b by 0.34% and c by 0.32%.", "The integral of the spin density's size, which is 0.08 μB per atom, changes by −3.22% when squeezed and by +3.41% when stretched, so d ln m/d ln V is 1.66. The net moment changes by −0.016 and +0.017 μB per formula unit.", "The remaining notes are on the crystal's structure and ground state.", "The magnetic order is undecided, since no order with opposed spins was tried. DFT often gives a metal weak moments that the real one lacks, so this one's may not be real."]}, "run_times": {"this_property": ["r²SCAN relaxation in a fixed cell, 6 runs (11 atoms, 240 k-points, spin-polarised): from 31 s (1 step) to 87 s (3 steps) on 16 vCPUs, summing to 6.3 min."]}}